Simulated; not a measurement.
{"formula": "NbV2Ga", "space_group": "P4/mmm", "property": "magnetic moments under pressure", "method": {"name": "r²SCAN, from cells of slightly less and more volume with the shape and atoms relaxed, at 0 K", "program": "dft", "known_error": "In our tests of r²SCAN on three strongly magnetic metals, the net moment's fall with pressure was within 12% of the measured one in two of them, but three times too small in YFe₂, and in 29 crystals whose d ln m/d ln V was 1 or more, another meta-GGA found no magnetic order in half, and typically differed by a factor of two in the rest."}, "notes": ["r²SCAN can give V, Cr or Mn moments that are too large, or that the real metal lacks, and may then make it far too soft. In one test, on ten metals in which a third or more of the atoms were of those elements and had at least 1 μB, three bulk moduli were 24 to 43% below the measured ones, and the rest within 18%.", "The remaining notes are on the crystal's structure and ground state.", "r²SCAN can give a metal moments that are too large, or that the real one lacks, and can choose the wrong order.", "r²SCAN's large moments on V made several metals' volumes over 5% too large in our tests."], "values": {"log_moment_slope_with_log_volume": 1.99, "hydrostatic_bulk_modulus_GPa": 138}, "structure": {"cell": {"a": 4.257, "c": 3.351}, "sites": [["Nb", "1a", 0, 0, 0], ["V", "2e", 0, 0.5, 0.5], ["Ga", "1c", 0.5, 0.5, 0]], "relaxed_in": "r²SCAN", "starting_structure": "a calculated one from the Alexandria database"}, "ground_state": {"method": "r²SCAN", "program": "dft", "energy_above_hull_meV_per_atom": 30, "magnetic_order": "antiferromagnetic"}, "notes_on_the_results": {"notes": ["With 2% less and more volume (steps of 0.02 in ln V), and the shape and atoms relaxed, in the same magnetic order, the pressure changes by +2.88 and −2.64 GPa, which is a bulk modulus of 138 GPa. Each 1% of volume changes a by 0.32% and c by 0.35%.", "The integral of the spin density's size, which is 1.17 μB per atom, changes by −4.04% when squeezed and by +3.91% when stretched, so d ln m/d ln V is 1.99."]}, "run_times": {"this_property": ["r²SCAN relaxation in a fixed cell, 5 runs (8 atoms, 720 k-points, spin-polarised, 1 step): 7 to 24 s each on 16 vCPUs, summing to 68 s."]}}